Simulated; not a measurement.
{"formula": "Sr(NO3)2", "space_group": "Pa-3", "property": "relaxed structure and ground state", "method": {"name": "r²SCAN+D4", "program": "dft", "in_general": "The crystal is relaxed with density functional theory in a plane-wave PAW code, using r²SCAN+D4, with spin. That is r²SCAN, a meta-GGA functional, with the D4 correction for dispersion forces. DFT starts from a learned potential's guess (PET-MAD or PET-OMat) where that lies near the starting structure, and from the starting structure too where the guess goes far. A few collinear magnetic orders are tried wherever a moment survives, and the relaxation keeps the starting symmetry unless such an order lowers it. All this is at 0 K, for perfectly ordered crystals, without zero-point energy, spin–orbit coupling or a Hubbard U. D4 adds an attraction between pairs of atoms, whose strength goes by their elements, their numbers of neighbours and their estimated charges, and a term for triples. For many elements the pairs' strength can change abruptly with the number of neighbours, which put steps of up to 40 meV per atom in the energies of their measured crystals as we scaled the cells. Such steps turned up with Be, Na, Mg, K, Ca, Cr, Mn, Fe, Co, Ni, Rb, Sr, Tc, Ru, Pd, In, Sn, Cs, Ba, Eu, Re, Os, Tl and Pb, though seldom with some of them. Smaller ones, of up to about 7 meV per atom, also turned up with some of the other elements, most often Mo and W."}, "notes": ["The dispersion term of r²SCAN+D4 can change abruptly with an atom's number of neighbours. As we scaled measured crystals' cells, this put steps of up to 14 meV per atom in the energies of some with Sr. We didn't check this crystal or its elements' references for such a step. One could make its cell and energy wrong."], "values": {"volume_Å3_per_atom": 12.84, "density_g_per_cm3": 3.04, "formation_energy_eV_per_atom": -1.208, "band_gap_eV": 4.4, "least_direct_gap_eV": 4.4, "magnetic_order": "none"}, "structure": {"cell": {"a": 7.732}, "sites": [["Sr", "4a", 0, 0, 0], ["N", "8c", 0.3421, 0.3421, 0.3421], ["O", "24d", 0.0259, 0.7289, 0.781]], "relaxed_in": "r²SCAN+D4", "starting_structure": "a measured one from the Crystallography Open Database", "before_relaxation": {"space_group": "Pa-3", "cell": {"a": 7.781}, "sites": [["Sr", "4a", 0, 0, 0], ["N", "8c", 0.3451, 0.3451, 0.3451], ["O", "24d", 0.0246, 0.7262, 0.785]]}}, "measured": ["Measured at an unlisted temperature: a = 7.781 Å (Nowotny and Heger, Acta Crystallographica C, 1983; COD 9011344). The relaxed volume is 1.9% smaller. In the measured cell, the relaxed fractional coordinates put every atom within 0.04 Å of its measured place."], "notes_on_the_results": {"notes": ["Relaxed Sr(NO₃)₂: space group Pa-3, 36 atoms in the primitive cell, 12.84 Å³ per atom, 3.04 g/cm³", "Neighbours: Sr has 12 O (6 at 2.70 and 6 at 2.81 Å) [distorted SrO₁₂ cuboctahedron]. N has 3 O at 1.25 Å. O has 1 N at 1.25 Å and 2 Sr at 2.70 and 2.81 Å.", "Formation energy: −1.208 eV per atom, from fcc Sr (space group Fm-3m, ferromagnetic in r²SCAN+D4, unlike the real metal; the moments lower it by about 8 meV per atom), N₂ molecules and O₂ molecules.", "Magnetism: no moments survive from a start with parallel spins.", "Band gap (r²SCAN+D4): 4.40 eV, direct, at Γ."]}, "run_times": {"this_calculation": ["The learned potential PET-MAD, first guess at the structure, which DFT may not use (36 atoms): 12 s on 4 vCPUs (Intel Xeon).", "r²SCAN+D4 single point (36 atoms, 3×3×3 k-mesh, spin-polarised): 22 s on 4 vCPUs (AMD EPYC).", "r²SCAN+D4 single point (36 atoms, 5×5×5 k-mesh): 4 s on 16 vCPUs (AMD EPYC).", "r²SCAN+D4 relaxation (36 atoms, 3×3×3 k-mesh, 7 steps): 25 s on 16 vCPUs (AMD EPYC).", "r²SCAN+D4 single point with band energies (36 atoms, 3×3×3 k-mesh, bands at 22 k-points): 9 s on 16 vCPUs (AMD EPYC).", "r²SCAN+D4 single point with band energies (36 atoms, 3×3×3 k-mesh, bands at 2 k-points): 7 s on 4 vCPUs (AMD EPYC).", "Together these used 13 vCPU-minutes."]}}